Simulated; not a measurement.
{"formula": "SrAg2Te2", "space_group": "P-3m1", "property": "band gap under pressure", "method": {"name": "r²SCAN+rVV10, from cells of slightly less and more volume with the shape and atoms relaxed, at 0 K", "program": "dft", "known_error": "In our tests of r²SCAN on nine mostly stiff crystals without moments, the gap's dE/d ln V was on average 1.0 eV from the measured one and its dE/dP 7 meV per GPa, though a soft crystal's error per GPa can be many times that."}, "notes": ["The slopes leave out spin–orbit coupling, which can change them.", "The remaining notes are on the crystal's structure and ground state.", "r²SCAN+rVV10 puts Cu's and Ag's filled d levels too high, so such a compound's gap is typically 0.6 to 1.1 eV too narrow, and can close.", "With spin–orbit coupling a gap in r²SCAN+rVV10 is usually too narrow, so it needn't be nearer the real one than the gap without."], "caution": "Some of these results are doubtful; see the notes after them.", "values": {"gap_slope_with_pressure_meV_per_GPa": 46.9, "gap_slope_with_log_volume_eV": -2.17, "least_direct_gap_slope_with_log_volume_eV": -2.17, "hydrostatic_bulk_modulus_GPa": 46.3}, "structure": {"cell": {"a": 4.661, "c": 7.665}, "sites": [["Ag", "2d", "1/3", "2/3", 0.3789], ["Sr", "1a", 0, 0, 0], ["Te", "2d", "1/3", "2/3", 0.7525]], "relaxed_in": "r²SCAN+rVV10", "starting_structure": "a calculated one from the Open Quantum Materials Database"}, "ground_state": {"method": "r²SCAN+rVV10", "program": "dft", "energy_above_hull_meV_per_atom": 21, "band_gap_eV": 1.38, "band_gap_with_spin_orbit_eV": 1.17, "magnetic_order": "none"}, "notes_on_the_results": {"notes": ["With 2% less and more volume (steps of 0.02 in ln V), and the shape and atoms relaxed, the pressure changes by +0.97 and −0.88 GPa, which is a bulk modulus of 46.3 GPa. Each 1% of volume changes a by 0.32% and c by 0.36%.", "The r²SCAN+rVV10 gap changes by +43 meV when squeezed and by −44 meV when stretched, so dE/d ln V is −2.17 eV and dE/dP is 46.9 meV per GPa.", "The gap stays direct, so the least direct gap has nearly the same slope.", "In this method a strain lowers the structure's energy, so it is mechanically unstable, and these results are for it with its symmetry kept.", "The remaining notes are on the crystal's structure and ground state.", "Learned potentials relaxed some other structures of this formula and put them higher, and DFT didn't calculate them, so one may still be lower."]}, "run_times": {"this_property": ["r²SCAN+rVV10 relaxation in a fixed cell, 3 runs (5 atoms, 320 k-points): from 10 s (2 steps) to 16 s (4 steps) on 4 vCPUs (AMD EPYC), summing to 40 s.", "r²SCAN+rVV10 relaxation in a fixed cell, 4 runs (5 atoms, 320 k-points): from 7 s (1 step) to 9 s (4 steps) on 16 vCPUs (AMD EPYC), summing to 32 s.", "r²SCAN+rVV10 single point with band energies, 3 runs (5 atoms, 75 k-points): from 6 s (bands at 24 k-points) to 9 s (bands at 46 k-points) on 4 vCPUs (AMD EPYC), summing to 22 s.", "Together these used 13 vCPU-minutes."]}}